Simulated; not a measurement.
{"formula": "YHf5", "space_group": "P-62m", "property": "optical response and colour of a metal", "method": {"name": "r²SCAN", "program": "dft", "known_error": "In our tests on 21 metals, its reflectance near 633 nm missed the measured one by 4 percentage points in the median, but by 19 to 28 in copper, TiN and AuAl₂, and in an earlier test by 38 in VN."}, "notes": ["The spectrum is that of independent particles, without local fields or spin–orbit coupling. The free electrons' damping isn't calculated, but taken as 0.1 eV. The transitions between bands are smeared by 0.1 eV, and their lifetimes, which would smooth peaks and dips, are left out.", "A reflectance is a flat surface's at normal incidence, and the colour is that of its mirror reflection in daylight. They and ε are means over polarisations. The film is free-standing and has that mean ε, and the sunlight is AM1.5G. The sphere is far smaller than the wavelength, and a value for a range is a mean over photon energy. The dip is the lowest clear local minimum from 390 to 750 nm, and its place is only rough.", "The lowest plasmon is taken as the first energy at which ε₁ rises through zero with an ε₂ under 2, or under 5 if that zero is sharp. The strongest peak of energy loss can lie far higher. Over 8 eV ε₁ often grazes zero, so the plasmon can be many eV wide, and another zero could have counted. Its energy hasn't been tested against measurement."], "values": {"unscreened_plasma_energy_of_free_electrons_eV": 3.24, "least_unscreened_plasma_energy_over_polarisations_eV": 2.82, "polarisation_of_plasmon_and_onset": "across c", "lowest_plasmon_eV": 8.65, "interband_onset_eV": null, "reflectance_percent": {"450 nm": 57, "550 nm": 55, "633 nm": 54, "650 nm": 53}, "permittivity_at_633_nm": {"ε1": 4.7, "ε2": 25}, "dip_in_reflectance": {"wavelength_nm": 690, "reflectance_percent": 52}, "interband_ε2": {"0.5 eV": 33, "0.75 eV": 35, "1 eV": 43, "1.25 eV": 33, "1.5 eV": 26, "2 eV": 25, "3 eV": 17, "5 eV": 5.9}, "colour_CIELAB": {"L*": 79, "a*": 1, "b*": -1, "C*": 2}, "sunlight_absorbed_by_an_opaque_piece_percent": 43, "daylight_through_a_10_nm_film_percent": 20, "width_of_hyperbolic_range_eV": 0.0, "absorption_of_a_small_sphere_in_water_um2_per_um3": {"400 to 700 nm": 12, "700 to 1350 nm": 4.8}, "mean_interband_ε2_from_800_to_2500_nm": 35}, "structure": {"cell": {"a": 5.663, "c": 5.103}, "sites": [["Y", "1a", 0, 0, 0], ["Hf", "2c", "1/3", "2/3", 0], ["Hf", "3g", 0.3529, 0, 0.5]], "relaxed_in": "r²SCAN", "starting_structure": "a calculated one from the Open Quantum Materials Database"}, "ground_state": {"method": "r²SCAN", "program": "dft", "energy_above_hull_meV_per_atom": 68, "magnetic_order": "none"}, "notes_on_the_results": {"notes": ["The free electrons' plasma energy is 3.24 eV (3.4 across c and 2.8 along c). The plasmon is given for light polarised across c, where the crystal conducts best. That polarisation's ε₁ first rises through zero at 0.63 eV, but with an ε₂ of 30 that is too damped to count as a plasmon. The lowest zero that is sharp, or has little loss, is the plasmon at 8.65 eV.", "Up to 8 eV, the mean ε₂ of the transitions between bands has a local peak of 46 at 0.9 eV. For light polarised across c, the ε₂ of the transitions between bands is already over 1 at 0.3 eV, the lowest energy that is looked at, so no onset is given. A clear window, in which it stays under 1 just above the plasmon, is looked for only where the plasmon lies under 5 eV.", "At 633 nm, by axis, ε is 8.0 + 20i across c and −1.9 + 35i along c. Depending on the polarisation, it reflects 49% across c and 63% along c, a contrast of 14 points.", "The absorption of a small sphere of it in water has no strong, clear peak between 0.5 and 5 eV, but rises to 87 μm² per μm³ by 5 eV. The sphere's plasmon needs ε₁ near −3.5 and a small ε₂.", "From 1.94 eV to 2.69 eV, ε₁ is negative for one polarisation and positive for another, and that is the widest of several such stretches. But to count as hyperbolic it has to be larger in size than ε₂ in both, and no such range is 0.05 eV wide. Within that stretch it comes nearest at 2.08 eV, where ε is 6.3 + 22i across c and −8.4 + 28i along c."]}, "run_times": {"this_property": ["r²SCAN single point with independent-particle optics (6 atoms, 576 k-points, 143 bands, k·p interpolation between the k-points): 54 s on 4 vCPUs (AMD EPYC)."]}}